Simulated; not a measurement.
{"formula": "MnGaRuO6", "space_group": "P4_2nm", "property": "plasma frequency and Fermi velocity", "method": {"name": "r²SCAN+U (U = 1.7 eV on Mn)", "program": "The DFT code and BoltzTraP2 26.3.1", "known_error": "In our tests on 28 metals, its plasma frequencies missed the measured ones by 13% in the median and were mostly too high, most of all in the magnets Fe and FeSn, at 1.7 and 2.6 times the measured."}, "notes": ["BoltzTraP2 interpolated the bands from 288 irreducible k-points. The sums over the Fermi surface are at 300 K, without spin–orbit coupling. The plasma frequency is Drude's, unscreened. All electrons are taken to have one mean free path λ, which isn't calculated. Correlations that make electrons heavier are left out.", "These figures depend on the U, and this method can leave a real Mott insulator metallic.", "These are the figures of the magnetic order that is given, and can change much with that order.", "The remaining notes are on the crystal's structure and ground state.", "r²SCAN+U can choose the wrong magnetic order, or give one to a crystal that really has none."], "caution": "Some of these results are doubtful; see the notes after them.", "values": {"plasma_frequency_eV": 0.45, "rms_fermi_velocity_1e5_m_per_s": 1.1, "resistivity_times_mean_free_path_1e-16_ohm_m2": 318, "lowest_plasma_frequency_eV": 0.29, "highest_plasma_frequency_eV": 0.52, "resistivity_times_mean_free_path_along_best_axis_1e-16_ohm_m2": 240, "resistivity_times_mean_free_path_along_worst_axis_1e-16_ohm_m2": 899, "spin_polarisation_of_current_percent": 51}, "structure": {"cell": {"a": 4.499, "c": 8.863}, "sites": [["Mn", "2a", 0, 0, 0], ["Ga", "2a", 0, 0, 0.3307], ["Ru", "2a", 0, 0, 0.664], ["O", "4c", 0.1902, 0.1902, 0.8351], ["O", "4c", 0.1928, 0.1928, 0.1614], ["O", "4c", 0.2003, 0.2003, 0.5001]], "relaxed_in": "r²SCAN+U (U = 1.7 eV on Mn)", "starting_structure": "a calculated one from the Alexandria database"}, "ground_state": {"method": "r²SCAN+U", "program": "dft", "energy_above_hull_meV_per_atom": 9, "magnetic_order": "ferrimagnetic"}, "notes_on_the_results": {"notes": ["The plasma frequency is 0.52 eV in the ab plane and 0.29 along c, with a root mean square of 0.45.", "The resistivity times λ is 240 × 10⁻¹⁶ Ω m² in the ab plane and 899 along c, with a harmonic mean of 318.", "The mean plasma frequency is 0.39 eV for the spin of the positive moments and 0.22 eV for the spin of the negative moments, which add in squares. In these sums the two spins have 0.02 and 0.04 states per eV and atom, with root-mean-square velocities of 1.63 and 0.68 × 10⁵ m/s. With one relaxation time, the current's spin polarisation is 51%, in favour of the spin of the positive moments.", "In this method it has few carriers, whose number rests on a slight overlap of the bands, so these figures are only rough.", "The remaining notes are on the crystal's structure and ground state.", "The crystal comes out as a metal with its U, which suits insulators: a U favours moments, and an order of charges or orbitals that would open a gap can be missed.", "The ground state leaves out spin–orbit coupling, which is strong on Ru, and can change or remove the moments, and with them the order and any gap."]}, "run_times": {"this_property": ["r²SCAN+U single point with band energies, 5 runs (18 atoms, 486 k-points, spin-polarised): from 33 s (bands at 56 k-points) to 89 s (bands at 320 k-points) on 16 vCPUs (AMD EPYC), summing to 4.8 min.", "BoltzTraP2, band interpolation and Boltzmann transport, 3 runs (18 atoms, 6 bands): from 3 s (56 irreducible k-points) to 4 s (288 irreducible k-points) on 4 vCPUs (AMD EPYC), summing to 10 s.", "Together these used 78 vCPU-minutes."]}}